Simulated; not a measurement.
{"formula": "MoSe2", "space_group": "P6_3/mmc", "property": "the elastic constants, and the bulk, shear and Young's moduli", "method": {"name": "small strains, starting from the crystal as relaxed in MS2", "program": "VASP 6.6.1", "run_in": "MS2", "as_run": ["VASP strained the relaxed crystal, in MS2."], "by_quantity": ["bulk modulus: MS2, Hill's mean"], "in_general": "The cell is strained slightly along each independent direction, its atoms are relaxed, and the elastic constants are read from the stresses, in the ground state's own method and magnetic order. The moduli are Hill's means for a dense polycrystal at 0 K. They say how a perfect crystal gives at first, and nothing of when it yields or breaks. Our DFT code, VASP or ABINIT gives the forces and stresses, and our own scripts fit the constants to them. Outside our DFT code they also relax the atoms, and they correct VASP's stress for its cutoff."}, "notes": ["VASP strained the relaxed crystal, in MS2."], "caution": "Some of these results are doubtful; see the notes after them.", "values": {"bulk_modulus_in_GPa": 30, "shear_modulus_in_GPa": 24, "Young's_modulus_in_GPa": 56}, "structure": {"cell": {"a": 3.285, "c": 13.903}, "sites": [["Mo", "2c", "1/3", "2/3", 0.25], ["Se", "4f", "1/3", "2/3", 0.6305]], "relaxed_in": "MS2", "starting_structure": "a calculated one from the Materials Project"}, "notes_on_the_results": {"notes": ["Elastic constants in GPa (atoms relaxed under strains of about 1%, x along a and y in the plane of a and b): C₁₁ = 170, C₁₂ = 37.7, C₁₃ = 3.2, C₃₃ = 11.8, C₄₄ = 6.5.", "A polycrystal, by Hill's mean: bulk modulus 30.1 GPa, shear modulus 23.6 GPa, Young's modulus 56.2 GPa, Poisson's ratio 0.19. The crystal is so anisotropic that the mean is only a rough guide, since Reuss's and Voigt's bounds put the bulk modulus between 11.2 and 49.0 GPa and the shear modulus between 10.9 and 36.4 GPa."]}, "run_times": {"this_calculation": ["The learned potential PET-OMat, finite-difference Hessian to precondition DFT's relaxation, 5 runs (6 atoms): 8 to 14 s each on 4 vCPUs (AMD EPYC), summing to 63 s.", "VASP, MS2 relaxation in a fixed cell for the elastic constants, 3 runs (6 atoms, 243 k-points): from 57 s (1 step) to 2.6 min (3 steps) on 4 vCPUs (AMD EPYC), summing to 6.0 min.", "VASP, MS2 relaxation in a fixed cell for the elastic constants, 2 runs (6 atoms, 243 k-points, 3 steps): 2.6 to 3.0 min each on 16 vCPUs (AMD EPYC).", "Together these used 2.0 vCPU-hours."]}}